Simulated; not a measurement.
{"formula": "Sr2MgRh3Zn4", "space_group": "P-4m2", "property": "relaxed structure and formation energy", "method": {"name": "r²SCAN", "program": "dft", "known_error": "On alloys and other crystals with few anions or none in our tests, it missed measured formation enthalpies by 0.05 eV per atom and volumes by 1.5% on average. Its competing phases and elements may have used any of our builds. Put on one zero, their energies agreed within 0.13 meV per atom in nine of ten, but about one magnetic run in fifty ended in another state."}, "notes": ["A learned potential took the relaxation's first steps, and DFT finished it. No distortion of lower symmetry was looked for, except any that an order of spins or orbitals brings, so the crystal may be unstable against one.", "The hull is built from a list of measured and predicted phases of these elements, in the same method. Most of those were relaxed by a learned potential and then loosely by DFT, which in a few left the potential's cell as it was.", "In our tests the cohesive energies of 22 transition metals missed by 0.4 eV per atom on average, and a compound carries its elements' errors in proportion.", "The states at the Fermi level are averaged over about 0.1 eV.", "A label such as Rh1 counts that element's sites, in the structure's order.", "The formation energy is relative to fcc Sr (ferromagnetic in r²SCAN, unlike the real metal; the moments lower that metal by about 8 meV per Sr atom), hcp Mg, fcc Rh and hcp Zn.", "Our list of phases has no other structure of this formula, so none was compared."], "structure": {"cell": {"a": 4.204, "c": 11.048}, "sites": [["Sr", "2g", 0, 0.5, 0.268], ["Mg", "1a", 0, 0, 0], ["Rh", "1b", 0.5, 0.5, 0], ["Rh", "2g", 0, 0.5, 0.628], ["Zn", "1c", 0.5, 0.5, 0.5], ["Zn", "1d", 0, 0, 0.5], ["Zn", "2g", 0, 0.5, 0.8556]], "relaxed_in": "r²SCAN", "before_relaxation": {"source": "a calculated one from the Alexandria database", "space_group": "P-4m2", "cell": {"a": 4.2, "c": 11.382}, "sites": [["Sr", "2g", 0, 0.5, 0.2697], ["Mg", "1a", 0, 0, 0], ["Rh", "1b", 0.5, 0.5, 0], ["Rh", "2g", 0, 0.5, 0.6304], ["Zn", "1c", 0.5, 0.5, 0.5], ["Zn", "1d", 0, 0, 0.5], ["Zn", "2g", 0, 0.5, 0.8538]]}}, "values": {"formation_energy_eV_per_atom": -0.351, "energy_above_hull_meV_per_atom": 81, "cohesive_energy_eV_per_atom": 3.1, "band_gap_eV": 0.0, "states_at_fermi_level_per_eV_per_atom": 0.41, "unenhanced_sommerfeld_coefficient_mJ_per_K2_per_mol_of_atoms": 0.96, "density_g_per_cm3": 6.55, "volume_Å3_per_atom": 19.53, "magnetic_order": "none", "dimensions_of_bonding": 3, "is_polar": false, "nearest_neighbours_Å": {"Rh–Zn": 2.51, "Mg–Zn": 2.64, "Sr–Rh": 3.19}, "neighbours": {"Sr": "6 Rh (4 at 3.19 and 2 at 3.63 Å), 8 Zn (4 at 3.27 and 4 at 3.31 Å) and 2 Mg at 3.63 Å", "Mg": "4 Zn at 2.64 Å, 4 Rh at 2.97 Å and 4 Sr at 3.63 Å [distorted cuboctahedron]", "Rh1": "4 Zn at 2.64 Å, 4 Mg at 2.97 Å and 4 Sr at 3.63 Å [distorted cuboctahedron]", "Rh2": "5 Zn (1 at 2.51 and 4 at 2.53 Å) and 4 Sr at 3.19 Å", "Zn1 and Zn2": "4 Rh at 2.53 Å, 4 Zn at 2.97 Å and 4 Sr at 3.31 Å [distorted cuboctahedron]", "Zn3": "3 Rh (1 at 2.51 and 2 at 2.64 Å), 2 Mg at 2.64 Å and 4 Sr at 3.27 Å"}, "lowest_mixture_of_other_formulas": [{"formula": "SrRhZn2", "space_group": "Pnma", "share_of_atoms": 0.533, "formation_energy_eV_per_atom": -0.416, "structure_is_from": "Alexandria"}, {"formula": "Mg6Rh5Zn", "space_group": "Immm", "share_of_atoms": 0.2, "formation_energy_eV_per_atom": -0.474, "structure_is_from": "Alexandria"}, {"formula": "SrRh2Zn3", "space_group": "Cmcm", "share_of_atoms": 0.2, "formation_energy_eV_per_atom": -0.454, "structure_is_from": "Alexandria"}, {"formula": "Sr2RhZn", "space_group": "R3m", "share_of_atoms": 0.067, "formation_energy_eV_per_atom": -0.373, "structure_is_from": "Alexandria"}], "energy_above_that_mixture_meV_per_atom": 81}, "notes_on_the_results": {"notes": ["No lower state came from starting with parallel or opposed spins."]}, "run_times": {"relaxation_and_ground_state": ["The learned potential PET-MAD, first guess at the structure, which DFT may not use (10 atoms): 13 s on 4 vCPUs (AMD EPYC).", "r²SCAN single point, 9 runs (10 atoms): from 8 s (196 k-points, light settings) to 48 s (196 k-points, spin-polarised, light settings) on 4 vCPUs, summing to 3.0 min.", "r²SCAN single point, 3 runs (20 atoms, spin-polarised, light settings): from 9 s (98 k-points) to 27 s (108 k-points) on 16 vCPUs, summing to 55 s.", "r²SCAN relaxation (10 atoms, 196 k-points, 5 steps): 18 s on 4 vCPUs (AMD EPYC).", "r²SCAN single point with band energies (10 atoms, 256 k-points, bands at 115 k-points): 17 s on 16 vCPUs (Intel Xeon).", "Together these used 33 vCPU-minutes."]}}